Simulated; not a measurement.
{"formula": "VIr", "space_group": "P4/mmm", "property": "phonon-limited electrical resistivity", "method": {"name": "An attempt at harmonic phonons and their coupling to each spin's electrons by linear response in PBEsol, without spin–orbit coupling", "program": "dft", "known_error": "It leaves out magnons and disorder of the spins, and in our tests it gave 0.24 to 0.79 times the measured resistivities of seven magnets that are ordered at 300 K, and Fe's current a polarisation of 21%, against 77% measured in a film (arXiv:2412.20531)."}, "notes": ["It's in PBEsol since we don't run r²SCAN's linear response on magnets.", "The remaining notes are on the crystal's structure and ground state.", "A real form can lie above another if it is made at high pressure or temperature. DFT can also misrank two forms, as r²SCAN puts rutile above anatase, and hcp Co above bcc.", "r²SCAN can give a metal moments that are too large, or that the real one lacks, and can choose the wrong order."], "caution": "The crystal's structure or ground state is in some doubt; see the notes after the results.", "values": {"resistivity_300K_microohm_cm": null}, "structure": {"cell": {"a": 2.751, "c": 3.626}, "sites": [["V", "1a", 0, 0, 0], ["Ir", "1d", 0.5, 0.5, 0.5]], "relaxed_in": "r²SCAN", "starting_structure": "a calculated one from the Materials Project"}, "ground_state": {"method": "r²SCAN", "program": "dft", "energy_above_hull_meV_per_atom": 42, "magnetic_order": "antiferromagnetic"}, "notes_on_the_results": {"notes": ["No value is given. PBEsol loses its moments, so the response would be of another state than the ground state's. Either state may be the real one.", "The remaining notes are on the crystal's structure and ground state.", "The crystal lies 42 meV per atom above another structure of this formula, a measured one (COD 2310206) in space group Cmmm.", "In its magnetic order, a distortion shifts atoms by up to 0.02 Å, which is averaged out in the structure that is given."]}, "run_times": {"this_property": ["PBEsol single point, 3 runs (8 atoms): from 10 s (80 k-points, spin-polarised) to 39 s (800 k-points, spin-polarised) on 4 vCPUs (Intel Xeon), summing to 72 s.", "PBEsol relaxation (8 atoms, 320 k-points, 7 steps): 53 s on 4 vCPUs (Intel Xeon).", "Together these used 8.3 vCPU-minutes."]}}